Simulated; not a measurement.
{"formula": "MgHf3Ir4", "space_group": "R-3m", "property": "optical response and colour of a metal", "method": {"name": "r²SCAN", "program": "dft", "known_error": "In our tests on 21 metals, its reflectance near 633 nm missed the measured one by 4 percentage points in the median, but by 19 to 28 in copper, TiN and AuAl₂, and in an earlier test by 38 in VN."}, "notes": ["The spectrum is that of independent particles, without local fields or spin–orbit coupling. The free electrons' damping isn't calculated, but taken as 0.1 eV. The transitions between bands are smeared by 0.1 eV, and their lifetimes, which would smooth peaks and dips, are left out.", "A reflectance is a flat surface's at normal incidence, and the colour is that of its mirror reflection in daylight. They and ε are means over polarisations. The film is free-standing and has that mean ε, and the sunlight is AM1.5G. The sphere is far smaller than the wavelength, and a value for a range is a mean over photon energy. The dip is the lowest clear local minimum from 390 to 750 nm, and its place is only rough.", "These are the figures of the magnetic order that is given, and can change much with that order. The plasma energy and colour can be far off if the moments are false.", "The lowest plasmon is taken as the first energy at which ε₁ rises through zero with an ε₂ under 2, or under 5 if that zero is sharp. The strongest peak of energy loss can lie far higher. Over 8 eV ε₁ often grazes zero, so the plasmon can be many eV wide, and another zero could have counted. Its energy hasn't been tested against measurement.", "The remaining notes are on the crystal's structure and ground state.", "The magnetic orders were compared without spin–orbit coupling, which is strong on Ir, and can change which is lowest."], "caution": "The crystal's structure or ground state is in some doubt; see the notes after the results.", "values": {"unscreened_plasma_energy_of_free_electrons_eV": 4.98, "least_unscreened_plasma_energy_over_polarisations_eV": 4.78, "polarisation_of_plasmon_and_onset": "none, as they are those of the mean ε", "lowest_plasmon_eV": 16.47, "interband_onset_eV": null, "reflectance_percent": {"450 nm": 36, "550 nm": 40, "633 nm": 47, "650 nm": 48}, "permittivity_at_633_nm": {"ε1": 0.42, "ε2": 14}, "dip_in_reflectance": {"wavelength_nm": 490, "reflectance_percent": 35}, "interband_ε2": {"0.5 eV": 45, "0.75 eV": 24, "1 eV": 16, "1.25 eV": 16, "1.5 eV": 17, "2 eV": 13, "3 eV": 12, "5 eV": 16}, "colour_CIELAB": {"L*": 70, "a*": 5, "b*": 5, "C*": 7}, "sunlight_absorbed_by_an_opaque_piece_percent": 47, "daylight_through_a_10_nm_film_percent": 37, "width_of_hyperbolic_range_eV": 0.0, "absorption_of_a_small_sphere_in_water_um2_per_um3": {"400 to 700 nm": 14, "700 to 1350 nm": 7.6}, "mean_interband_ε2_from_800_to_2500_nm": 21}, "structure": {"cell": {"a": 4.578, "c": 22.417}, "sites": [["Mg", "3a", 0, 0, 0], ["Hf", "3b", 0, 0, 0.5], ["Hf", "6c", 0, 0, 0.2545], ["Ir", "6c", 0, 0, 0.1282], ["Ir", "6c", 0, 0, 0.3782]], "relaxed_in": "r²SCAN", "starting_structure": "a calculated one from the Alexandria database"}, "ground_state": {"method": "r²SCAN", "program": "dft", "energy_above_hull_meV_per_atom": 55, "magnetic_order": "ferromagnetic", "kind_of_order_is_decided_in_this_method": false}, "notes_on_the_results": {"notes": ["The free electrons' plasma energy is 4.98 eV (5.1 across c and 4.8 along c). The mean ε₁ first rises through zero at 1.42 eV, but with an ε₂ of 17 that is too damped to count as a plasmon. The lowest zero that is sharp, or has little loss, is the plasmon at 16.47 eV.", "Up to 8 eV, the mean ε₂ of the transitions between bands has a local peak of 17 at 4.8 eV. It is already over 1 at 0.3 eV, the lowest energy that is looked at, so no onset is given. A clear window, in which it stays under 1 just above the plasmon, is looked for only where the plasmon lies under 5 eV.", "Between 0.5 and 5 eV, a small sphere of it in water absorbs with its most prominent peak at 2.32 eV, where its cross-section for each volume is 17 μm² per μm³ and ε is 3.3 + 10i. By 5 eV that cross-section has risen further, to 31. The sphere's plasmon needs ε₁ near −3.5 and a small ε₂.", "From 1.59 eV to 1.92 eV, ε₁ is negative for one polarisation and positive for another, and that is the widest of several such stretches. But to count as hyperbolic it has to be larger in size than ε₂ in both, and no such range is 0.05 eV wide. Within that stretch it comes nearest at 1.80 eV, where ε is −0.55 + 15i across c and 0.56 + 17i along c.", "The remaining notes are on the crystal's structure and ground state.", "The magnetic order is undecided, since the lowest states are too close to rank with confidence. DFT often gives a metal weak moments that the real one lacks, so this one's may not be real."]}, "run_times": {"this_property": ["r²SCAN single point with independent-particle optics (8 atoms, 864 k-points, 156 bands, k·p interpolation between the k-points, spin-polarised): 90 s on 16 vCPUs (AMD EPYC)."]}}